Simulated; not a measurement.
{"material": "amorphous SiO₂/largely crystalline HfO₂ with an oxide layer of 75% La and 25% Ba", "family": "dipole layers between amorphous silica and largely crystalline hafnia", "design": {"dopant": "La", "codopant": "Ba", "share": 25}, "added_cations_1e14_per_cm2": {"Ba": 1.81, "La": 5.44}, "method": "Learned potentials made this structure. NEP89 quenched the two films, and PET-MAD relaxed them, and then, with every mass set to 25 u, melted the middle of the stack at 5000 K, held it at 3200 K for 4.5 ps, cooled it to 1400 K in 9 ps and then to 100 K, and relaxed it. r²SCAN at 500 eV (PAW, Γ point, dipole correction) then relaxed it for up to 12 steps, towards 0.12 eV/Å. Atoms tagged 0 stayed where the potentials put them, and those tagged 2 moved as one body. The undoped stacks' and crystalline oxides' values were calculated beforehand in the DFT code, with the same PAW files. A threshold shift is the vacuum step of a blank, which is the same stack with a layer of HfO₂, less this stack's.", "check_against_measurements": "This method missed its check: for six elements, differences between mean shifts were 0.32 V off, where 0.25 was allowed and predicting no change gives 0.44. That supports a large change's direction, and not its size. The other quantities are unchecked. No measured shift was compared for Ba.", "limits": "There is no silicon channel, gate metal or fixed charge, and the layer was put at the interface by hand. The potentials have no explicit long-range electrostatics. PET-MAD's energies favour large dipoles more than r²SCAN's do, so it probably exaggerates differences between layers. The slab's free faces can set its gap. The melt's height is fixed by an assumed volume for each oxide, which the added thickness mostly repeats.", "note": "This is one small glass. Its step scatters from glass to glass by 0.6 to 1.2 V, depending on the layer, so only the mean of many is a prediction. A state's shares are as the DFT code divides it among the atoms, and another division would give other shares.", "zero_of_the_shifts": "The blank only adds HfO₂ to HfO₂, which should shift nothing, yet its vacuum step lies 0.26 ± 0.05 V from that of the stack with no layer, for an unknown cause. So the zero of these shifts is unsure by about that much, and those from the blank were mostly more negative than the measured ones.", "threshold_shift_of_all_cells_V": {"mean": -0.888, "standard_error": 0.074, "cells": 128, "mean_from_the_stack_with_no_layer": -0.624}, "r2SCAN": {"vacuum_step_hafnia_less_silica_eV": -1.137, "slab_gap_eV": 4.244, "highest_filled_state_shares": {"O": 0.95, "Si": 0.02, "Hf": 0.02, "La": 0.01, "Ba": 0.01}, "lowest_empty_state_shares": {"O": 0.39, "Si": 0.0, "Hf": 0.61, "La": 0.0, "Ba": 0.0}, "threshold_shift_V": 0.171, "largest_force_left_eV_per_angstrom": 0.066, "dopants": {"Ba": {"effective_coordination_number": 5.11, "oxygen_bond_angstrom": 2.65, "share_of_its_oxygens_on_Si": 0.27, "share_of_its_oxygens_on_Hf": 0.64}, "La": {"effective_coordination_number": 5.12, "oxygen_bond_angstrom": 2.395, "share_of_its_oxygens_on_Si": 0.62, "share_of_its_oxygens_on_Hf": 0.42}}, "Si_O_Si_bridges": 41, "oxygens_on_one_Si": 16, "O_O_bonds": 0}, "HSE06_on_that_structure": {"vacuum_step_hafnia_less_silica_eV": -1.263, "slab_gap_eV": 5.269}, "structure_from_the_learned_potentials": {"cell_angstrom": [10.5, 10.5, 30.0], "elements": "O Si Si Si O O O Si O O O O O O O Si O O Si Si O O Si O O Si O O Si O Si O Si O Si O O O Si O O O O O Si Si O O O Si O O O O Si O O Si O O O O O Si O Si O Si Si Si O O O O Hf O O O Hf Hf O Hf O Hf Hf O O Hf O O O O Hf O O O O Hf Hf O O O Hf O O Hf O O O O Hf O Hf Hf O O Hf Hf Hf O O O O O O O O O Hf O O Hf Hf Hf Hf O O O O Hf O O O O O O La La Ba La O O O O O La O O O La Ba La O", "tags": "0001010110010101001110110111000101111000000100001001010101111010110001011212121111122222121211121222222211212221121212112122121111212212112221111111111111111111111", "positions_angstrom": [[7.743, 0.365, 5.792], [9.655, 6.299, 8.411], [7.18, 1.645, 6.667], [8.342, 6.494, 11.295], [1.966, 5.513, 5.994], [2.877, 3.913, 10.0], [10.245, 7.582, 7.626], [2.212, 8.931, 10.455], [1.208, 10.108, 11.088], [6.762, 8.245, 5.598], [7.498, 1.3, 8.245], [10.005, 1.513, 11.142], [8.402, 5.485, 7.76], [8.438, 10.439, 12.684], [0.429, 5.288, 8.333], [3.863, 1.309, 16.624], [3.124, 0.401, 7.019], [3.268, 7.054, 7.757], [2.574, 7.569, 14.516], [3.198, 3.387, 11.596], [6.949, 5.642, 11.134], [9.973, 4.476, 6.041], [5.314, 5.884, 11.27], [2.933, 7.545, 12.927], [5.882, 6.712, 7.585], [0.583, 8.939, 16.08], [8.134, 8.039, 11.688], [7.398, 10.161, 10.295], [1.796, 0.036, 7.889], [5.55, 1.588, 6.468], [4.544, 6.226, 8.343], [1.612, 8.893, 14.757], [3.195, 3.532, 8.435], [9.266, 6.533, 9.957], [9.272, 1.381, 12.627], [8.241, 2.558, 12.911], [10.414, 1.365, 13.838], [1.057, 1.199, 8.783], [6.973, 10.341, 8.794], [4.412, 6.795, 5.458], [4.245, 4.676, 7.961], [9.366, 8.758, 5.607], [4.045, 2.17, 8.544], [2.148, 4.225, 12.566], [7.913, 9.271, 6.187], [8.308, 4.665, 6.363], [7.144, 5.593, 5.56], [2.264, 9.379, 8.934], [3.889, 2.419, 12.765], [2.872, 6.86, 6.179], [5.365, 10.351, 8.436], [4.721, 6.5, 9.907], [7.734, 9.245, 7.836], [6.01, 9.385, 12.362], [6.051, 6.814, 5.973], [3.668, 9.192, 11.183], [7.751, 3.126, 6.337], [7.476, 9.506, 11.754], [5.721, 9.232, 18.694], [1.376, 7.856, 17.07], [2.116, 1.948, 11.202], [1.903, 3.441, 7.423], [9.133, 5.756, 12.481], [0.908, 4.65, 6.9], [0.915, 3.523, 16.197], [4.454, 8.521, 12.487], [0.64, 10.018, 6.918], [0.274, 8.526, 6.426], [4.538, 0.976, 7.586], [0.94, 1.138, 10.458], [1.712, 7.989, 5.789], [2.954, 1.539, 15.247], [0.5, 0.011, 16.475], [2.106, 5.755, 22.72], [10.302, 2.311, 20.382], [10.079, 2.259, 22.514], [8.383, 6.192, 19.188], [2.107, 9.255, 22.723], [5.062, 2.276, 20.385], [1.621, 7.495, 19.038], [0.853, 0.483, 20.927], [9.905, 5.466, 20.275], [3.057, 5.28, 17.021], [3.572, 9.254, 24.12], [6.237, 0.511, 23.019], [7.352, 2.262, 22.721], [4.824, 5.76, 22.536], [6.237, 7.509, 23.019], [1.603, 7.487, 10.548], [4.867, 0.508, 24.493], [5.382, 4.771, 15.374], [7.682, 4.011, 24.537], [9.792, 9.506, 20.415], [5.994, 4.057, 20.951], [0.843, 4.048, 20.909], [7.349, 9.26, 22.724], [5.524, 5.794, 18.613], [3.572, 2.253, 24.121], [8.829, 2.259, 24.101], [10.121, 7.509, 24.468], [7.681, 0.512, 24.536], [10.078, 5.758, 22.514], [3.571, 5.754, 24.118], [4.824, 9.259, 22.537], [0.357, 7.443, 20.688], [2.056, 0.284, 19.082], [2.424, 7.503, 24.537], [8.981, 0.817, 19.98], [2.424, 4.004, 24.536], [4.868, 7.505, 24.494], [0.992, 0.504, 23.002], [2.924, 6.098, 19.637], [4.859, 6.159, 16.618], [0.992, 4.004, 22.999], [3.656, 0.768, 20.205], [2.424, 0.504, 24.542], [2.332, 4.038, 18.43], [8.829, 5.758, 24.101], [10.43, 1.804, 15.854], [3.657, 3.718, 19.919], [10.122, 4.006, 24.469], [0.606, 5.533, 18.6], [10.12, 0.509, 24.469], [4.868, 4.008, 24.495], [5.735, 7.468, 20.732], [4.825, 2.261, 22.538], [6.085, 0.469, 20.92], [4.644, 4.509, 11.723], [4.762, 9.456, 20.392], [2.956, 8.853, 19.714], [2.107, 2.253, 22.723], [4.662, 5.539, 20.414], [0.992, 7.505, 22.999], [8.828, 9.258, 24.101], [6.884, 7.484, 18.84], [7.351, 5.759, 22.722], [9.019, 3.698, 19.819], [8.706, 1.808, 16.69], [7.682, 7.509, 24.536], [6.237, 4.01, 23.02], [10.077, 9.259, 22.514], [1.189, 2.202, 18.843], [0.564, 9.384, 18.931], [8.259, 8.873, 19.359], [4.16, 9.45, 13.809], [5.401, 0.92, 16.341], [2.603, 0.52, 13.219], [7.363, 0.48, 18.276], [7.497, 4.054, 17.719], [3.063, 3.888, 14.87], [3.57, 2.765, 17.348], [6.555, 7.335, 16.847], [3.124, 0.145, 17.465], [1.604, 6.22, 14.583], [6.17, 2.233, 18.809], [1.035, 6.086, 12.109], [5.258, 7.058, 12.389], [8.598, 4.759, 15.393], [3.882, 7.429, 15.46], [10.358, 5.895, 16.185], [6.34, 9.418, 15.115], [7.33, 4.411, 13.674], [9.699, 8.191, 15.78]]}, "structure_after_r2SCAN": {"cell_angstrom": [10.5, 10.5, 30.0], "elements": "O Si Si Si O O O Si O O O O O O O Si O O Si Si O O Si O O Si O O Si O Si O Si O Si O O O Si O O O O O Si Si O O O Si O O O O Si O O Si O O O O O Si O Si O Si Si Si O O O O Hf O O O Hf Hf O Hf O Hf Hf O O Hf O O O O Hf O O O O Hf Hf O O O Hf O O Hf O O O O Hf O Hf Hf O O Hf Hf Hf O O O O O O O O O Hf O O Hf Hf Hf Hf O O O O Hf O O O O O O La La Ba La O O O O O La O O O La Ba La O", "tags": "0001010110010101001110110111000101111000000100001001010101111010110001011212121111122222121211121222222211212221121212112122121111212212112221111111111111111111111", "positions_angstrom": [[7.743, 0.365, 5.792], [9.655, 6.299, 8.411], [7.18, 1.645, 6.667], [8.267, 6.455, 11.273], [1.966, 5.513, 5.994], [2.843, 3.894, 9.989], [10.245, 7.582, 7.626], [2.147, 8.898, 10.438], [1.151, 10.082, 11.067], [6.762, 8.245, 5.598], [7.498, 1.3, 8.245], [9.978, 1.497, 11.152], [8.402, 5.485, 7.76], [8.403, 10.377, 12.669], [0.429, 5.288, 8.333], [3.676, 1.189, 16.558], [3.124, 0.401, 7.019], [3.268, 7.054, 7.757], [2.446, 7.48, 14.462], [3.132, 3.349, 11.586], [6.876, 5.604, 11.09], [9.973, 4.476, 6.041], [5.247, 5.854, 11.262], [2.856, 7.483, 12.886], [5.882, 6.712, 7.585], [0.418, 8.802, 15.986], [8.046, 8.0, 11.629], [7.352, 10.156, 10.302], [1.796, 0.036, 7.889], [5.55, 1.588, 6.468], [4.544, 6.226, 8.343], [1.483, 8.804, 14.693], [3.195, 3.532, 8.435], [9.242, 6.486, 9.961], [9.2, 1.336, 12.617], [8.127, 2.491, 12.825], [10.295, 1.351, 13.866], [1.057, 1.199, 8.783], [6.973, 10.341, 8.794], [4.412, 6.795, 5.458], [4.245, 4.676, 7.961], [9.366, 8.758, 5.607], [4.045, 2.17, 8.544], [2.052, 4.178, 12.52], [7.913, 9.271, 6.187], [8.308, 4.665, 6.363], [7.144, 5.593, 5.56], [2.264, 9.379, 8.934], [3.807, 2.401, 12.791], [2.872, 6.86, 6.179], [5.365, 10.351, 8.436], [4.673, 6.506, 9.909], [7.734, 9.245, 7.836], [5.939, 9.339, 12.349], [6.051, 6.814, 5.973], [3.598, 9.141, 11.176], [7.751, 3.126, 6.337], [7.408, 9.473, 11.751], [5.484, 9.06, 18.637], [1.182, 7.714, 16.984], [2.093, 1.915, 11.174], [1.903, 3.441, 7.423], [9.033, 5.718, 12.475], [0.908, 4.65, 6.9], [0.774, 3.434, 16.285], [4.374, 8.461, 12.478], [0.64, 10.018, 6.918], [0.274, 8.526, 6.426], [4.538, 0.976, 7.586], [0.9, 1.118, 10.448], [1.712, 7.989, 5.789], [2.709, 1.427, 15.214], [0.334, -0.148, 16.445], [1.822, 5.557, 22.646], [10.077, 2.118, 20.29], [9.796, 2.061, 22.439], [8.106, 6.002, 19.199], [1.823, 9.057, 22.649], [4.775, 2.095, 20.307], [1.376, 7.308, 18.957], [0.614, 0.287, 20.846], [9.664, 5.277, 20.199], [2.862, 5.178, 16.951], [3.289, 9.056, 24.046], [5.953, 0.313, 22.944], [7.069, 2.064, 22.647], [4.541, 5.562, 22.462], [5.953, 7.311, 22.945], [1.5, 7.471, 10.497], [4.584, 0.31, 24.419], [5.197, 4.671, 15.307], [7.399, 3.813, 24.463], [9.559, 9.303, 20.342], [5.718, 3.861, 20.883], [0.586, 3.849, 20.843], [7.066, 9.062, 22.65], [5.274, 5.636, 18.55], [3.289, 2.055, 24.046], [8.546, 2.061, 24.027], [9.838, 7.311, 24.394], [7.398, 0.314, 24.462], [9.794, 5.56, 22.439], [3.288, 5.556, 24.044], [4.541, 9.061, 22.463], [0.13, 7.255, 20.633], [1.816, 0.082, 18.991], [2.141, 7.305, 24.463], [8.734, 0.62, 19.964], [2.141, 3.806, 24.462], [4.584, 7.307, 24.42], [0.709, 0.306, 22.927], [2.655, 5.908, 19.576], [4.667, 6.047, 16.563], [0.709, 3.806, 22.924], [3.382, 0.57, 20.156], [2.14, 0.306, 24.467], [2.075, 3.879, 18.276], [8.546, 5.56, 24.027], [10.316, 1.684, 15.902], [3.396, 3.532, 19.807], [9.839, 3.808, 24.395], [0.336, 5.401, 18.504], [9.836, 0.311, 24.395], [4.584, 3.81, 24.421], [5.475, 7.283, 20.679], [4.542, 2.063, 22.464], [5.82, 0.285, 20.844], [4.583, 4.476, 11.714], [4.502, 9.273, 20.322], [2.718, 8.666, 19.603], [1.824, 2.055, 22.649], [4.393, 5.34, 20.333], [0.708, 7.307, 22.925], [8.545, 9.06, 24.027], [6.637, 7.309, 18.809], [7.068, 5.561, 22.648], [8.814, 3.502, 19.69], [8.582, 1.65, 16.705], [7.399, 7.311, 24.461], [5.953, 3.812, 22.945], [9.794, 9.061, 22.439], [0.946, 1.994, 18.735], [0.309, 9.186, 18.851], [8.038, 8.685, 19.271], [4.079, 9.392, 13.793], [5.208, 0.81, 16.242], [2.529, 0.442, 13.17], [7.137, 0.314, 18.276], [7.244, 3.881, 17.649], [2.919, 3.784, 14.812], [3.399, 2.653, 17.258], [6.384, 7.174, 16.814], [2.957, 0.029, 17.419], [1.476, 6.135, 14.503], [5.899, 2.056, 18.744], [0.919, 6.022, 12.031], [5.198, 7.006, 12.403], [8.396, 4.603, 15.364], [3.736, 7.363, 15.428], [10.179, 5.769, 16.08], [6.208, 9.288, 15.118], [7.156, 4.308, 13.614], [9.542, 8.063, 15.627]]}, "run_times": ["melt and quench of 2 cells with the learned potential PET-MAD, 64 runs (163 atoms): 2,052 to 6,384 s each on 4 vCPUs (AMD EPYC, Intel Xeon).", "r²SCAN relaxation, 128 runs (163 atoms): 150 to 1,364 s each on 16 vCPUs (AMD EPYC, Intel Xeon).", "HSE06 single point, 4 runs (163 atoms): 572 to 714 s each on 16 vCPUs (AMD EPYC)."]}